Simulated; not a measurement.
{"formula": "SrBi2Ta2O9", "space_group": "Cmc2_1", "property": "point defect", "of": {"defect": "V on Ta's site"}, "method": {"name": "HSE06 supercell at one k-point, with the atoms relaxed from where r²SCAN left them after a search in PBEsol, and corrected for its size, with r²SCAN's changes of energy in a larger supercell of 252 atoms", "program": "VASP 6.6.1, with our DFT code for the band gap and the permittivities, and pydefect 0.10.1 for the correction", "known_error": "Twelve levels of V to Ni in five semiconductors, none an oxide or halide, lay 0.2 eV too near the valence band on average and up to 0.75; those tests had no larger supercell and no relaxation in the hybrid."}, "notes": ["Charges from +4 to −2 were calculated, in a supercell of 112 atoms whose images lie 11.1 Å apart. There, at one mean-value k-point, away from Γ, VASP relaxed 81 defect structures with PBEsol, and then, with r²SCAN, the best at each charge that the defect held. A relaxation stops, often at its first step in the second functional, once it is predicted to gain under 4 meV more in the first or 8 meV in the second, and that gain is counted. One that runs out of steps may have up to 50 meV left. The size correction (after Kumagai and Oba) uses a static permittivity of 66 to 86 by axis.", "Where V has a partly filled d or f shell, its levels are less sure, since its starting structures and spins are r²SCAN's, and a hybrid too can misplace such a shell."], "caution": "Some of these results are doubtful; see the notes after them.", "values": {"host_band_gap_eV": 3.77, "stable_charges": [4, 2, 0, -1, -2], "transition_levels": [{"charges": "+4/+2", "above_valence_band_eV": 0.71, "below_conduction_band_eV": 3.06}, {"charges": "+2/0", "above_valence_band_eV": 0.95, "below_conduction_band_eV": 2.83}, {"charges": "0/-1", "above_valence_band_eV": 1.88, "below_conduction_band_eV": 1.89}, {"charges": "-1/-2", "above_valence_band_eV": 2.84, "below_conduction_band_eV": 0.93}], "capture_of_a_carrier": {"charge_before": 0, "captures": "electron", "zero_phonon_line_eV": 1.89, "relaxation_energy_eV": 1.25, "mean_phonon_energy_meV": 83, "huang_rhys_factor": 15.1, "classical_barrier_to_nonradiative_capture_eV": 0.08, "emission_peak_if_radiative_eV": null, "emission_width_at_300_K_eV": null}}, "structure": {"cell": {"a": 25.136, "b": 5.553, "c": 5.558}, "sites": [["Sr", "4a", 0, 0.2479, 0], ["Bi", "8b", 0.1999, 0.2819, 0.0865], ["Ta", "8b", 0.0833, 0.2521, 0.4971], ["O", "4a", 0, 0.2068, 0.4828], ["O", "8b", 0.0675, 0.491, 0.7453], ["O", "8b", 0.0836, 0.0132, 0.2252], ["O", "8b", 0.1567, 0.317, 0.4772], ["O", "8b", 0.2502, 0.0203, 0.2954]], "relaxed_in": "r²SCAN", "starting_structure": "a measured one from the Crystallography Open Database"}, "ground_state": {"method": "r²SCAN", "program": "our DFT code", "energy_above_hull_meV_per_atom": 0, "magnetic_order": "none"}, "notes_on_the_results": {"notes": ["VASP then relaxed the perfect cell and eight of the defect's structures in HSE06, on the same lattice. The perfect cell's atoms moved by up to 0.05 Å, which gained 0.14 eV, and the defect's structures were given the same moves beforehand. The valence-band top is the perfect cell's highest level, moved by r²SCAN's step from its k-point to the true top. The gap of 3.77 eV is HSE06's by our DFT code on r²SCAN's structure, plus the 0.02 eV by which relaxing widened it at the cell's k-point. These values leave out spin–orbit coupling, which narrows the ground state's gap by 0.02 eV.", "With r²SCAN, VASP also relaxed the states that are stable or nearly so in a larger supercell, of 252 atoms whose images lie 15.1 Å apart, and corrected them likewise. That changed their energies by +0.07 eV at +2, −0.02 eV at +1, −0.01 eV at 0, 0.00 eV at −1 and +0.03 eV at −2. HSE06 wasn't run in that cell, and its energies at those charges are given the same changes.", "As the Fermi level rises through the gap, the defect's charge goes from +4 to +2, then 0, then −1, then −2. (+4/+2) lies 0.71 eV above the valence-band top and 3.06 eV below the conduction-band bottom. It takes more than one electron at once (negative U), and there the charge +3 lies 0.10 eV higher. (+2/0) lies 0.95 eV above the valence-band top and 2.83 eV below the conduction-band bottom. It takes more than one electron at once (negative U), and there the charge +1 lies 0.45 eV higher. (0/−1) lies 1.88 eV above the valence-band top and 1.89 eV below the conduction-band bottom. (−1/−2) lies 2.84 eV above the valence-band top and 0.93 eV below the conduction-band bottom.", "Counting from the valence-band top, the study from r²SCAN's energies, in HSE06's gap of 3.75 eV on r²SCAN's structure, has (+2/0) at 0.89 eV; (0/−1) at 2.39 eV; (−1/−2) at 3.18 eV.", "At a charge of 0, it has 6 O at 1.65 to 2.18 Å, where Ta had 6 O at 1.87 to 2.09 Å. At a charge of −1, with one unpaired electron and 88% of the atoms' spin on one V, it has 6 O at 1.69 to 2.18 Å, where Ta had 6 O at 1.87 to 2.09 Å. At a charge of −2, with two unpaired electrons and 92% of the atoms' spin on one V, it has 6 O at 1.93 to 2.12 Å, where Ta had 6 O at 1.87 to 2.09 Å. At a charge of +2, it has 6 O at 1.69 to 2.14 Å, where Ta had 6 O at 1.87 to 2.09 Å, and lies 0.4 Å off the site, and one O atom has moved 1.1 Å off its site. At a charge of +4, it has 6 O at 1.68 to 2.12 Å, where Ta had 6 O at 1.87 to 2.09 Å, and lies 0.4 Å off the site, and one O atom has moved 1.1 Å off its site.", "The defect's own relaxation in HSE06 gained 0.11 eV at +4, 0.20 eV at +3, 0.05 eV at +2, 0.03 eV at +1, 0.05 eV at 0, 0.02 eV at −1 and 0.05 eV at −2.", "At a charge of 0 the defect can capture an electron from the conduction-band bottom, which frees 1.89 eV. The atoms then move, by 2.8 amu^½ Å in mass-weighted distance, and give 1.25 eV to phonons, so the emission peaks at 0.64 eV. Of that relaxation, 0.31 eV is the correction for the cell's size, mostly for the ions' polarisation beyond it. The motion and its forces are only those within the cell. By the forces that set off that motion, the phonons' mean energy is 83 meV, and so the Huang–Rhys factor is 15. That makes the band 0.76 eV wide at half its height in the cold, and 0.79 eV at 300 K. The two states' parabolas cross 0.08 eV up, which is the classical barrier to capture without light. Any error in HSE06's gap passes into these energies. Stiff modes rule the phonons' mean energy, so the Huang–Rhys factor is a lower bound. This isn't the light of a transition within V's own d or f shells, which wasn't calculated. By these energies so much of what the capture frees goes to phonons that it would hardly give light, so its peak and width are only for information. In our one test, HSE06 put the emission of C in GaN 0.6 eV too low.", "An electron that might trap itself beside it wasn't sought. This V has no valence electron left to give once the defect's charge is 0, so at +2 and +4 the further holes are on the host's atoms, some of which may have formed a new bond. Only the nearest neighbours are listed, so longer bonds may be left out.", "In the study in r²SCAN, but for the move of the valence-band top to HSE06's, the last hole at a charge of +2 is bound hardly more deeply, if at all, than one that traps itself in the perfect crystal, which gains 0.62 eV with its self-interaction avoided. So it may belong or pass to the host, and that charge may not be stable. In such a compound of Bi and Ta, HSE06's gap may be too wide as well as too narrow, and the levels' depths err with it.", "The remaining notes are on the crystal's structure and ground state.", "Without spin–orbit coupling, a wide gap in r²SCAN of an oxide of Bi is typically within about 10% of the measured edge of absorption."]}, "run_times": {"this_property": ["Our DFT code, r²SCAN single point (28 atoms, 36 k-points): 13 s on 4 vCPUs (AMD EPYC).", "Our DFT code, HSE06 single point with band energies (28 atoms, 36 k-points, bands at 3 k-points): 3.7 min on 16 vCPUs (AMD EPYC).", "Our DFT code, r²SCAN single point with band energies (28 atoms, 72 k-points, bands at 4 k-points): 10 s on 16 vCPUs (AMD EPYC).", "Our DFT code, r²SCAN DFPT Γ-point phonons, permittivity and Born charges with their ground state (28 atoms, 48 k-points, further k-points of its own for the field's response): 2.9 min on 16 vCPUs (AMD EPYC).", "pydefect, finite-size charge corrections, 105 runs: 1 to 8 s each on 4 vCPUs, summing to 4.7 min.", "Its runs, timed or not, include those on the perfect crystal, and the semilocal search for the defect's structures."]}}